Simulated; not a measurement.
{"formula": "Rb2PbNpO6", "space_group": "Fm-3m", "property": "magnetic ground state among collinear orders", "method": {"name": "r²SCAN", "program": "dft", "known_error": "On compounds of Ce, Yb and the actinides in our tests, it told rightly whether a magnet has a net moment or is an antiferromagnet in 29 of 41, and gave moments to 30 of 43 that have no magnetic order."}, "notes": ["The moments are spins alone, and a site's is that within a sphere whose radius is about 0.4 of its atom's shortest bond.", "The values with spin–orbit coupling rest on a further run, with no atom moved and the spins started along c. All the others leave it out. A small change in an actinide's spin doesn't show that the coupling matters little.", "A partly filled 5f shell has several states in r²SCAN, and a calculation can end in one that is up to 0.1 eV per atom above the lowest, with another gap and another ranking of the magnetic orders.", "The moments on neptunium are the spins alone, without the orbital moment, which opposes the spin and is usually as large or larger. The real moments on neptunium, and their order, may be quite different, or they may vanish.", "r²SCAN puts the filled 5f levels of neptunium too high and the empty ones too low, so the real gap may be much wider than r²SCAN's, as it was by 1.5 to 2 eV in our tests of three dioxides."], "caution": "Some of these results are doubtful; see the notes after them.", "structure": {"cell": {"a": 8.524}, "sites": [["Rb", "8c", 0.25, 0.25, 0.25], ["Pb", "4a", 0, 0, 0], ["Np", "4b", 0.5, 0.5, 0.5], ["O", "24e", 0.258, 0, 0]], "relaxed_in": "r²SCAN", "starting_structure": "a calculated one from the Alexandria database"}, "values": {"magnetic_order": "antiferromagnetic", "kind_of_order_is_decided_in_this_method": true, "net_moment_μB_per_formula_unit": 0.0, "site_moments_μB": {"Np": [1.02, -1.02]}, "with_spin_orbit": {"sizes_of_spin_moments_μB": {"Np": 0.96}}, "without_it_on_the_same_k_points": {"sizes_of_spin_moments_μB": {"Np": 1.02}}, "list_of_orders": [{"order": "the ground state's order (spins opposed in 2/3 of the Np–Np pairs at 6.03 Å)", "energy_meV_per_magnetic_atom": -8.0}, {"order": "spins opposed in half of the Np–Np pairs at 6.03 Å", "energy_meV_per_magnetic_atom": -5.0}, {"order": "parallel spins", "energy_meV_per_magnetic_atom": 0}, {"order": "no moments", "energy_meV_per_magnetic_atom": 675}]}, "ground_state": {"method": "r²SCAN", "program": "dft", "energy_above_hull_meV_per_atom": 22}, "notes_on_the_results": {"notes": ["By their coarse meshes of k-points, the list's energies can be several meV off.", "Spins are opposed in 2/3 of the Np–Np pairs at 6.03 Å and in none at 8.52 Å. The spins form alternating (100) layers, 4.3 Å apart. With its spins parallel, the net moment is 1.00 μB per formula unit, which counts the spin outside the spheres too.", "This is the lowest state found from four collinear starts. The list's distances and energies, per Np, are from rougher runs with fewer k-points, on the structure relaxed from parallel spins. With the full k-points, and relaxed only where that promised a gain, this state lies 8.2 meV per Np below parallel spins. Relaxing this order promised next to no gain, so its structure is the one to which the parallel start relaxed. In the list, the state at +675 is a metal."]}}